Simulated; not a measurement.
{"material": "amorphous SiO₂/largely crystalline HfO₂ with an oxide layer of 50% Li and 50% Sr", "family": "dipole layers between amorphous silica and largely crystalline hafnia", "design": {"dopant": "Sr", "codopant": "Li", "share": 50}, "added_cations_1e14_per_cm2": {"Li": 3.63, "Sr": 3.63}, "method": "Learned potentials made this structure. NEP89 quenched the two films, and PET-MAD relaxed them, and then, with every mass set to 25 u, melted the middle of the stack at 5000 K, held it at 3200 K for 4.5 ps, cooled it to 1400 K in 9 ps and then to 100 K, and relaxed it. r²SCAN at 500 eV (PAW, Γ point, dipole correction) then relaxed it for up to 12 steps, towards 0.12 eV/Å. Atoms tagged 0 stayed where the potentials put them, and those tagged 2 moved as one body. The undoped stacks' and crystalline oxides' values were calculated beforehand in the DFT code, with the same PAW files. A threshold shift is the vacuum step of a blank, which is the same stack with a layer of HfO₂, less this stack's.", "check_against_measurements": "This method missed its check: for six elements, differences between mean shifts were 0.32 V off, where 0.25 was allowed and predicting no change gives 0.44. That supports a large change's direction, and not its size. The other quantities are unchecked. No measured shift was compared for Li. Measured with Sr alone, in other stacks: the most negative of five caps of unknown dose (Kirsch et al., Applied Physics Letters, 2008), whose shifts were 0.25 to 0.6 V in size (Sivasubramani et al., VLSI Symposium 2007).", "limits": "There is no silicon channel, gate metal or fixed charge, and the layer was put at the interface by hand. The potentials have no explicit long-range electrostatics. PET-MAD's energies favour large dipoles more than r²SCAN's do, so it probably exaggerates differences between layers. The slab's free faces can set its gap. The melt's height is fixed by an assumed volume for each oxide, which the added thickness mostly repeats.", "note": "This is one small glass. Its step scatters from glass to glass by 0.6 to 1.2 V, depending on the layer, so only the mean of many is a prediction. A state's shares are as the DFT code divides it among the atoms, and another division would give other shares.", "zero_of_the_shifts": "The blank only adds HfO₂ to HfO₂, which should shift nothing, yet its vacuum step lies 0.26 ± 0.05 V from that of the stack with no layer, for an unknown cause. So the zero of these shifts is unsure by about that much, and those from the blank were mostly more negative than the measured ones.", "threshold_shift_of_all_cells_V": {"mean": -0.884, "standard_error": 0.082, "cells": 128, "mean_from_the_stack_with_no_layer": -0.619}, "r2SCAN": {"vacuum_step_hafnia_less_silica_eV": 0.092, "slab_gap_eV": 3.891, "highest_filled_state_shares": {"O": 0.94, "Si": 0.02, "Hf": 0.01, "Sr": 0.02, "Li": 0.01}, "lowest_empty_state_shares": {"O": 0.66, "Si": 0.24, "Hf": 0.0, "Sr": 0.03, "Li": 0.07}, "threshold_shift_V": -1.998, "largest_force_left_eV_per_angstrom": 0.118, "dopants": {"Li": {"effective_coordination_number": 2.26, "oxygen_bond_angstrom": 1.835, "share_of_its_oxygens_on_Si": 1.0, "share_of_its_oxygens_on_Hf": 0.12}, "Sr": {"effective_coordination_number": 4.77, "oxygen_bond_angstrom": 2.476, "share_of_its_oxygens_on_Si": 0.54, "share_of_its_oxygens_on_Hf": 0.62}}, "Si_O_Si_bridges": 42, "oxygens_on_one_Si": 12, "O_O_bonds": 0}, "structure_from_the_learned_potentials": {"cell_angstrom": [10.5, 10.5, 28.0], "elements": "O O O O O Si O Si O O O O Si O Si O Si O Si O O O O Si O Si Si Si O Si O O O Si O Si Si O Si Si O O Si O O Si O Si O O O O O O O Si Si O O O O Si O O O O O O Si O O Si O Hf O O O O Hf Hf O O Hf O O Hf O O Hf O Hf O O O O O Hf O Hf O O O O O O O Hf O O O Hf Hf Hf O O Hf O Hf Hf O O O Hf Hf Hf O O O O O O Hf Hf Hf O O Hf O O O O O O Hf Sr Sr O Li O Li O O Sr Li Li O Sr O", "tags": "00010111010101100110000000010110111000000010110111001100010111111011110112222121121122112121222212112222122121122112121222111122211211121111121211111111111111", "positions_angstrom": [[1.98, 3.914, 7.773], [7.871, 2.614, 7.891], [5.545, 5.747, 6.395], [2.506, 7.094, 11.275], [4.013, 0.08, 5.815], [1.942, 1.711, 14.234], [3.204, 4.956, 9.939], [5.426, 3.92, 11.525], [9.98, 6.447, 5.013], [9.92, 9.746, 12.216], [4.756, 4.007, 8.162], [4.381, 2.892, 10.895], [0.583, 4.335, 8.502], [6.124, 8.594, 10.285], [2.036, 5.512, 10.936], [0.914, 9.46, 8.752], [7.845, 2.907, 6.276], [7.299, 9.034, 12.674], [2.123, 10.328, 9.353], [8.814, 4.104, 5.754], [8.344, 1.584, 5.44], [6.611, 7.559, 8.072], [1.002, 4.284, 5.359], [5.262, 9.753, 6.431], [1.362, 9.98, 6.238], [8.335, 0.04, 5.963], [10.143, 5.045, 5.853], [0.86, 0.035, 12.049], [5.351, 8.254, 5.807], [7.086, 2.564, 15.493], [3.303, 2.107, 13.494], [2.798, 0.661, 8.066], [8.447, 4.381, 9.854], [6.014, 9.39, 11.693], [1.989, 0.393, 15.185], [9.176, 7.733, 5.651], [5.084, 4.227, 6.593], [10.095, 8.07, 6.948], [2.203, 3.553, 6.185], [0.196, 9.522, 7.304], [6.27, 3.27, 6.025], [4.989, 9.603, 8.018], [7.356, 1.608, 11.539], [9.394, 0.018, 7.218], [4.556, 8.826, 12.247], [4.586, 5.321, 9.274], [2.123, 1.965, 5.88], [3.076, 8.582, 11.534], [5.084, 4.834, 12.776], [6.768, 3.047, 11.894], [6.756, 10.362, 6.302], [8.835, 9.25, 5.034], [4.419, 6.929, 8.905], [8.152, 1.04, 12.84], [10.26, 2.956, 8.675], [2.582, 0.539, 6.467], [6.294, 7.138, 6.524], [8.337, 1.697, 10.255], [7.734, 7.048, 5.844], [1.935, 4.688, 12.27], [0.813, 5.242, 9.856], [8.595, 10.024, 13.196], [6.109, 0.491, 11.432], [1.96, 9.363, 12.429], [1.397, 0.628, 10.582], [10.331, 5.324, 7.456], [5.814, 5.108, 10.301], [3.225, 9.358, 10.075], [8.699, 2.976, 9.246], [7.378, 3.914, 14.726], [3.7, 4.014, 5.776], [5.398, 8.263, 8.891], [8.732, 2.367, 19.383], [1.829, 7.389, 21.459], [5.326, 0.706, 22.987], [0.078, 1.02, 21.161], [5.325, 3.513, 22.925], [1.509, 4.51, 18.39], [8.829, 2.139, 21.454], [5.331, 1.097, 17.401], [3.803, 10.295, 17.152], [1.826, 0.706, 22.982], [3.384, 3.477, 18.824], [5.352, 7.73, 19.316], [5.33, 8.766, 22.933], [5.329, 7.39, 21.464], [3.926, 5.226, 18.086], [1.856, 10.06, 18.842], [3.579, 10.055, 22.559], [1.9, 7.564, 19.358], [0.08, 10.057, 22.557], [5.142, 6.059, 15.583], [3.578, 1.021, 21.167], [8.829, 5.954, 22.984], [5.324, 5.953, 22.987], [7.082, 8.798, 20.982], [1.943, 0.751, 17.147], [0.078, 6.273, 21.165], [9.082, 0.288, 16.668], [5.335, 2.58, 19.213], [1.827, 5.953, 22.98], [3.578, 6.273, 21.164], [1.825, 3.513, 22.92], [7.078, 6.274, 21.172], [3.49, 2.281, 17.244], [3.572, 3.543, 20.97], [0.076, 4.802, 22.549], [5.407, 10.291, 19.06], [0.078, 8.793, 20.979], [8.78, 7.586, 19.324], [0.039, 3.147, 18.796], [3.574, 4.803, 22.551], [5.327, 2.139, 21.458], [0.063, 1.752, 17.351], [8.919, 6.365, 15.559], [7.08, 10.056, 22.563], [7.099, 0.032, 17.19], [1.827, 2.138, 21.451], [7.121, 9.122, 18.82], [1.831, 8.764, 22.928], [8.827, 3.515, 22.923], [0.073, 3.544, 20.966], [2.055, 6.298, 17.602], [5.319, 6.59, 17.403], [0.168, 8.807, 18.805], [9.01, 10.03, 18.664], [7.076, 3.547, 20.972], [7.078, 1.024, 21.173], [8.83, 8.765, 22.936], [9.18, 4.437, 17.895], [3.566, 7.704, 17.345], [7.076, 4.804, 22.556], [7.215, 3.606, 18.833], [3.687, 9.056, 18.849], [7.074, 7.812, 17.253], [8.833, 0.707, 22.984], [8.64, 6.419, 17.513], [1.829, 2.21, 19.358], [5.832, 1.552, 15.246], [1.73, 6.067, 15.704], [8.966, 9.729, 14.729], [3.587, 8.797, 20.977], [6.852, 5.443, 18.248], [8.829, 7.392, 21.464], [6.813, 6.064, 14.05], [9.873, 4.022, 15.297], [0.32, 9.689, 16.855], [2.82, 2.958, 11.933], [8.565, 1.87, 15.579], [7.529, 5.801, 9.722], [6.691, 2.812, 17.106], [0.106, 7.169, 17.56], [3.3, 4.624, 14.449], [3.642, 2.818, 9.237], [4.933, 1.461, 13.667], [1.431, 2.972, 15.064], [0.358, 7.977, 15.1], [0.854, 1.296, 13.024]]}, "structure_after_r2SCAN": {"cell_angstrom": [10.5, 10.5, 28.0], "elements": "O O O O O Si O Si O O O O Si O Si O Si O Si O O O O Si O Si Si Si O Si O O O Si O Si Si O Si Si O O Si O O Si O Si O O O O O O O Si Si O O O O Si O O O O O O Si O O Si O Hf O O O O Hf Hf O O Hf O O Hf O O Hf O Hf O O O O O Hf O Hf O O O O O O O Hf O O O Hf Hf Hf O O Hf O Hf Hf O O O Hf Hf Hf O O O O O O Hf Hf Hf O O Hf O O O O O O Hf Sr Sr O Li O Li O O Sr Li Li O Sr O", "tags": "00010111010101100110000000010110111000000010110111001100010111111011110112222121121122112121222212112222122121122112121222111122211211121111121211111111111111", "positions_angstrom": [[1.98, 3.914, 7.773], [7.871, 2.614, 7.891], [5.545, 5.747, 6.395], [2.487, 7.125, 11.248], [4.013, 0.08, 5.815], [1.83, 1.745, 14.214], [3.188, 4.988, 9.91], [5.379, 3.919, 11.506], [9.98, 6.447, 5.013], [9.868, 9.764, 12.148], [4.756, 4.007, 8.162], [4.33, 2.902, 10.868], [0.583, 4.335, 8.502], [6.096, 8.567, 10.285], [2.026, 5.54, 10.918], [0.914, 9.46, 8.752], [7.845, 2.907, 6.276], [7.274, 9.04, 12.634], [2.108, 10.348, 9.356], [8.814, 4.104, 5.754], [8.344, 1.584, 5.44], [6.611, 7.559, 8.072], [1.002, 4.284, 5.359], [5.262, 9.753, 6.431], [1.362, 9.98, 6.238], [8.335, 0.04, 5.963], [10.143, 5.045, 5.853], [0.809, 0.056, 12.023], [5.351, 8.254, 5.807], [6.948, 2.499, 15.452], [3.204, 2.089, 13.464], [2.798, 0.661, 8.066], [8.458, 4.406, 9.828], [5.987, 9.397, 11.673], [1.849, 0.454, 15.189], [9.176, 7.733, 5.651], [5.084, 4.227, 6.593], [10.095, 8.07, 6.948], [2.203, 3.553, 6.185], [0.196, 9.522, 7.304], [6.27, 3.27, 6.025], [4.989, 9.603, 8.018], [7.32, 1.611, 11.514], [9.394, 0.018, 7.218], [4.526, 8.86, 12.237], [4.577, 5.333, 9.261], [2.123, 1.965, 5.88], [3.046, 8.613, 11.527], [5.014, 4.847, 12.731], [6.728, 3.052, 11.837], [6.756, 10.362, 6.302], [8.835, 9.25, 5.034], [4.405, 6.932, 8.862], [8.102, 1.046, 12.819], [10.26, 2.956, 8.675], [2.582, 0.539, 6.467], [6.294, 7.138, 6.524], [8.326, 1.713, 10.246], [7.734, 7.048, 5.844], [1.916, 4.711, 12.24], [0.806, 5.258, 9.836], [8.561, 10.03, 13.154], [6.086, 0.488, 11.366], [1.922, 9.397, 12.399], [1.367, 0.655, 10.562], [10.331, 5.324, 7.456], [5.8, 5.113, 10.283], [3.211, 9.383, 10.067], [8.699, 2.985, 9.247], [7.212, 3.832, 14.647], [3.7, 4.014, 5.776], [5.387, 8.258, 8.884], [8.621, 2.306, 19.323], [1.717, 7.322, 21.403], [5.214, 0.639, 22.931], [-0.034, 0.952, 21.105], [5.213, 3.446, 22.869], [1.408, 4.448, 18.358], [8.717, 2.072, 21.398], [5.22, 1.034, 17.366], [3.676, 10.24, 17.121], [1.714, 0.639, 22.926], [3.277, 3.42, 18.77], [5.245, 7.66, 19.264], [5.218, 8.699, 22.877], [5.218, 7.323, 21.408], [3.818, 5.151, 17.998], [1.743, 9.988, 18.833], [3.467, 9.988, 22.502], [1.792, 7.485, 19.303], [-0.032, 9.99, 22.501], [5.074, 6.036, 15.534], [3.466, 0.954, 21.111], [8.717, 5.887, 22.928], [5.212, 5.886, 22.931], [6.97, 8.731, 20.926], [1.839, 0.714, 17.171], [-0.034, 6.206, 21.109], [8.995, 0.254, 16.646], [5.227, 2.507, 19.164], [1.715, 5.886, 22.924], [3.466, 6.206, 21.108], [1.713, 3.446, 22.864], [6.966, 6.207, 21.116], [3.388, 2.235, 17.188], [3.46, 3.476, 20.914], [-0.036, 4.735, 22.493], [5.294, 10.221, 19.012], [-0.034, 8.726, 20.923], [8.671, 7.515, 19.269], [-0.075, 3.099, 18.748], [3.462, 4.736, 22.495], [5.215, 2.072, 21.402], [-0.05, 1.718, 17.29], [8.811, 6.295, 15.518], [6.968, 9.989, 22.507], [7.005, -0.007, 17.168], [1.715, 2.071, 21.395], [7.016, 9.063, 18.77], [1.72, 8.697, 22.872], [8.715, 3.448, 22.867], [-0.039, 3.477, 20.91], [1.955, 6.236, 17.565], [5.217, 6.531, 17.365], [0.062, 8.738, 18.758], [8.911, 9.963, 18.624], [6.964, 3.48, 20.916], [6.966, 0.957, 21.117], [8.718, 8.698, 22.88], [9.062, 4.377, 17.842], [3.467, 7.647, 17.301], [6.964, 4.737, 22.5], [7.1, 3.543, 18.783], [3.577, 8.989, 18.806], [6.973, 7.757, 17.204], [8.721, 0.64, 22.928], [8.528, 6.354, 17.478], [1.719, 2.132, 19.277], [5.722, 1.457, 15.202], [1.657, 6.042, 15.667], [8.924, 9.716, 14.679], [3.475, 8.73, 20.921], [6.744, 5.383, 18.218], [8.718, 7.325, 21.408], [6.75, 6.028, 14.02], [9.723, 3.959, 15.231], [0.229, 9.634, 16.831], [2.773, 2.986, 11.928], [8.434, 1.828, 15.567], [7.51, 5.826, 9.749], [6.537, 2.779, 17.049], [-0.004, 7.1, 17.51], [3.247, 4.613, 14.456], [3.57, 2.863, 9.231], [4.787, 1.354, 13.662], [1.326, 3.046, 14.976], [0.244, 7.903, 15.094], [0.752, 1.31, 12.997]]}, "run_times": ["melt and quench of 2 cells with the learned potential PET-MAD, 64 runs (158 atoms): 2,682 to 5,552 s each on 4 vCPUs (AMD EPYC, Intel Xeon).", "r²SCAN relaxation, 128 runs (158 atoms): 75 to 1,528 s each on 16 vCPUs (AMD EPYC, Intel Xeon).", "HSE06 single point, 4 runs (158 atoms): 374 to 922 s each on 16 vCPUs (AMD EPYC, Intel Xeon)."]}